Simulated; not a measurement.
{"formula": "MgHf4Ir5", "space_group": "P4/mmm", "property": "plasma frequency and Fermi velocity", "method": {"name": "r²SCAN", "program": "The DFT code and BoltzTraP2 26.3.1", "known_error": "In our tests on 28 metals, its plasma frequencies missed the measured ones by 13% in the median and were mostly too high, most of all in the magnets Fe and FeSn, at 1.7 and 2.6 times the measured."}, "notes": ["BoltzTraP2 interpolated the bands from 795 irreducible k-points. The sums over the Fermi surface are at 300 K, without spin–orbit coupling. The plasma frequency is Drude's, unscreened. All electrons are taken to have one mean free path λ, which isn't calculated. Correlations that make electrons heavier are left out."], "values": {"plasma_frequency_eV": 5.44, "rms_fermi_velocity_1e5_m_per_s": 6.17, "resistivity_times_mean_free_path_1e-16_ohm_m2": 10.6, "lowest_plasma_frequency_eV": 1.43, "highest_plasma_frequency_eV": 6.59, "resistivity_times_mean_free_path_along_best_axis_1e-16_ohm_m2": 7.25, "resistivity_times_mean_free_path_along_worst_axis_1e-16_ohm_m2": 126}, "structure": {"cell": {"a": 3.325, "c": 15.37}, "sites": [["Mg", "1a", 0, 0, 0], ["Hf", "2g", 0, 0, 0.1922], ["Hf", "2g", 0, 0, 0.3982], ["Ir", "1d", 0.5, 0.5, 0.5], ["Ir", "2h", 0.5, 0.5, 0.1], ["Ir", "2h", 0.5, 0.5, 0.299]], "relaxed_in": "r²SCAN", "starting_structure": "a calculated one from the Alexandria database"}, "ground_state": {"method": "r²SCAN", "program": "dft", "energy_above_hull_meV_per_atom": 75, "magnetic_order": "none"}, "notes_on_the_results": {"notes": ["The plasma frequency is 6.59 eV in the ab plane and 1.43 along c, with a root mean square of 5.44. On their own k-mesh, these sums have 0.51 states per eV and atom at the Fermi level.", "The resistivity times λ is 7.25 × 10⁻¹⁶ Ω m² in the ab plane and 126 along c, with a harmonic mean of 10.6."]}, "run_times": {"this_property": ["r²SCAN single point with band energies (10 atoms, 288 k-points, bands at 56 k-points): 28 s on 4 vCPUs (Intel Xeon).", "r²SCAN single point with band energies, 6 runs (10 atoms, 288 k-points): from 15 s (bands at 128 k-points) to 39 s (bands at 795 k-points) on 16 vCPUs (Intel Xeon), summing to 2.7 min.", "BoltzTraP2, band interpolation and Boltzmann transport, 4 runs (10 atoms, 8 bands): from 7 s (304 irreducible k-points) to 10 s (795 irreducible k-points) on 4 vCPUs (AMD EPYC), summing to 34 s.", "Together these used 48 vCPU-minutes."]}}